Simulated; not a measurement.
{"formula": "ZrPt3Al2", "space_group": "P6_3/mmc", "property": "relaxed structure and formation energy", "method": {"name": "r²SCAN", "program": "our DFT code", "known_error": "On alloys and other crystals with few anions or none in our tests, it missed measured formation enthalpies by 0.05 eV per atom and volumes by 1.5% on average. Its competing phases and elements may have used any of our builds. Put on one zero, their energies agreed within 0.13 meV per atom in nine of ten, but about one magnetic run in fifty ended in another state."}, "notes": ["A learned potential took the relaxation's first steps, and DFT finished it. No distortion of lower symmetry was looked for, except any that an order of spins or orbitals brings, so the crystal may be unstable against one.", "The values with spin–orbit coupling rest on a further run, with no atom moved. All the others leave it out. In our tests on six compounds, our DFT code and VASP differed by 0.01 eV per atom on average in the coupling's effect on the formation energy.", "The hull is built from a list of measured and predicted phases of these elements, in the same method. Most of those were relaxed by a learned potential and then loosely by DFT, which in a few left the potential's cell as it was.", "In our tests the cohesive energies of 22 transition metals missed by 0.4 eV per atom on average, and a compound carries its elements' errors in proportion.", "The states at the Fermi level are averaged over about 0.1 eV.", "A label such as Pt1 counts that element's sites, in the structure's order.", "The formation energy is relative to ω-Zr (lower in r²SCAN than its usual form), fcc Pt and fcc Al.", "Our list of phases has no other structure of this formula, so none was compared."], "values": {"formation_energy_eV_per_atom": -1.176, "energy_above_hull_meV_per_atom": 18, "cohesive_energy_eV_per_atom": 6.16, "band_gap_eV": 0.0, "states_at_fermi_level_per_eV_per_atom": 0.35, "unenhanced_sommerfeld_coefficient_mJ_per_K2_per_mol_of_atoms": 0.82, "density_g_per_cm3": 12.52, "volume_Å3_per_atom": 16.15, "magnetic_order": "none", "formation_energy_with_spin_orbit_eV_per_atom": -1.158, "band_gap_with_spin_orbit_eV": 0.0, "states_at_fermi_level_with_spin_orbit_per_eV_per_atom": 0.33, "dimensions_of_bonding": 3, "is_polar": false, "nearest_neighbours_Å": {"Pt–Al": 2.56, "Zr–Pt": 2.86}, "neighbours": {"Zr": "8 Pt (6 at 2.86 and 2 at 3.05 Å) and 6 Al at 3.24 Å", "Pt1": "6 Al at 2.65 Å, 6 Pt at 2.95 Å and 2 Zr at 3.05 Å", "Pt2": "4 Al (3 at 2.56 and 1 at 2.57 Å), 3 Zr at 2.86 Å and 4 Pt (1 at 2.87 and 3 at 2.95 Å)", "Al": "7 Pt (3 at 2.56, 1 at 2.57 and 3 at 2.65 Å), 3 Al at 3.12 Å and 3 Zr at 3.24 Å"}, "lowest_mixture_of_other_formulas": [{"formula": "Pt2ZrAl", "space_group": "P6_3/mmc", "share_of_atoms": 0.667, "formation_energy_eV_per_atom": -1.237, "structure_is_from": "our own calculations"}, {"formula": "PtAl", "space_group": "P2_13", "share_of_atoms": 0.333, "formation_energy_eV_per_atom": -1.11, "structure_is_from": "the Materials Project"}], "energy_above_that_mixture_meV_per_atom": 18}, "structure": {"cell": {"a": 4.28, "c": 12.212}, "sites": [["Zr", "2b", 0, 0, 0.25], ["Pt", "2a", 0, 0, 0], ["Pt", "4f", "1/3", "2/3", 0.1324], ["Al", "4f", "1/3", "2/3", 0.578]], "relaxed_in": "r²SCAN", "before_relaxation": {"source": "a guess, made by putting other elements into another crystal's structure, and relaxing or resizing it with learned potentials", "space_group": "P6_3/mmc", "cell": {"a": 4.287, "c": 12.235}, "sites": [["Zr", "2b", 0, 0, 0.25], ["Pt", "2a", 0, 0, 0], ["Pt", "4f", "1/3", "2/3", 0.1341], ["Al", "4f", "1/3", "2/3", 0.5784]]}}, "notes_on_the_results": {"notes": ["The relaxed crystal is itself among the listed phases, one built by analogy with a form of YPt₃Al₂.", "No lower state came from starting with parallel or opposed spins."]}, "run_times": {"relaxation_and_ground_state": ["The learned potential PET-MAD, first guess at the structure, which DFT may not use (12 atoms): 10 s on 4 vCPUs (AMD EPYC).", "Our DFT code, r²SCAN single point, 8 runs (12 atoms): from 9 s (192 k-points, light settings) to 27 s (192 k-points, spin-polarised, light settings) on 4 vCPUs (AMD EPYC), summing to 2.1 min.", "Our DFT code, r²SCAN single point, 3 runs (24 atoms, spin-polarised, light settings): from 15 s (128 k-points) to 19 s (96 k-points) on 16 vCPUs (AMD EPYC), summing to 51 s.", "Our DFT code, r²SCAN relaxation, 2 runs (12 atoms): 9 s (243 k-points, 5 steps) and 13 s (576 k-points, 4 steps) on 16 vCPUs (AMD EPYC).", "Our DFT code, r²SCAN single point with band energies (12 atoms, 324 k-points, bands at 120 k-points): 9 s on 16 vCPUs (AMD EPYC).", "Our DFT code, r²SCAN single point with density of states (12 atoms, 147 k-points, 1,176-point k-mesh for the density of states): 18 s on 4 vCPUs (AMD EPYC).", "Our DFT code, r²SCAN+SOC single point with density of states (12 atoms, 147 k-points, 1,176-point k-mesh for the density of states): 14 s on 16 vCPUs (AMD EPYC).", "Together these used 36 vCPU-minutes."]}}